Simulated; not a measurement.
{"formula": "LuCmTe3", "space_group": "Cmcm", "property": "electric field gradients and quadrupole couplings", "method": {"name": "r²SCAN+rVV10", "program": "dft", "known_error": "In our tests on 74 crystals, none a known magnet or with a U, 83 quadrupole couplings lay typically 10% from the measured ones, but small ones can be far off, and in four salts with nearly degenerate d orbitals Fe's Mössbauer splittings were mostly 1.6 to 3 times too large."}, "notes": ["The gradients are for atoms at rest. Vzz is the tensor's principal value of largest size. A coupling is the size of eQVzz/h, for the isotope's tabulated quadrupole moment Q (Stone, IAEA, INDC(NDS)-0833, 2021). A site's number counts its element's sites in the structure's order.", "Spin–orbit coupling is left out, which can move the gradients at and beside Lu, Cm and Te. In our tests it moved some heavy elements' by next to nothing, and Bi's in Bi₂Se₃ by over half.", "The gradients are those of the magnetic state, whose order, uneven filling of the orbitals or slight distortion can give a site a gradient or an asymmetry that the structure's symmetry forbids. Where it makes a site's atoms differ, the largest is given. An NQR line leaves out the hyperfine field of that order, which would split it.", "The remaining notes are on the crystal's structure and ground state.", "Nearly all the compounds of Cm from which the hull is built are copies of like elements' compounds, so a missing competing phase is likelier than usual.", "The ground state's band edges weren't searched for again with spin–orbit coupling, so its gap with that may be too wide. The ground state's two gaps alone don't show whether spin–orbit coupling has inverted the bands.", "With spin–orbit coupling a gap in r²SCAN+rVV10 is usually too narrow, unless the bands are inverted, so it needn't be nearer the real one than the gap without.", "r²SCAN+rVV10 can choose the wrong magnetic order, or give one to a crystal that really has none."], "caution": "Some of these results are doubtful; see the notes after them.", "structure": {"cell": {"a": 4.231, "b": 13.953, "c": 10.622}, "sites": [["Lu", "4a", 0, 0, 0], ["Cm", "4c", 0, 0.2486, 0.25], ["Te", "4c", 0, 0.9112, 0.25], ["Te", "8f", 0, 0.3544, 0.5626]], "relaxed_in": "r²SCAN+rVV10", "starting_structure": "a guess, made by putting other elements into another crystal's structure, with its cell estimated from like compounds, by learned potentials and a fit to DFT's volumes"}, "values": {"sites": {"Lu": {"Vzz_1e21_V_per_m2": -7.01, "asymmetry": 0.05, "Vzz_axis": "towards a neighbouring Te", "isotope": "175Lu", "quadrupole_coupling_size_MHz": 592, "highest_NQR_line_MHz": 127}, "Cm": {"Vzz_1e21_V_per_m2": null}, "Te1": {"Vzz_1e21_V_per_m2": 5.96, "asymmetry": 0.21}, "Te2": {"Vzz_1e21_V_per_m2": -6.48, "asymmetry": 0.12}}}, "ground_state": {"method": "r²SCAN+rVV10", "program": "dft", "energy_above_hull_meV_per_atom": 14, "magnetic_order": "antiferromagnetic", "kind_of_order_is_decided_in_this_method": false}, "notes_on_the_results": {"notes": ["In 10²¹ V/m², Vzz comes out as −17.4 (asymmetry 0.82) at Cm. That isn't given as a value, since the f shell may be partly filled, and this calculation can't be relied on for which of its orbitals are filled.", "Among the atoms of Lu, Vzz lies along 2 different directions.", "Where the asymmetry is near 1, Vzz's sign and axis say little.", "The remaining notes are on the crystal's structure and ground state.", "The magnetic order is undecided, since the lowest states are too close to rank with confidence.", "The gap depends on the order: in r²SCAN+rVV10 and on the same k-points, another state, with a net moment of 7.0 μB per formula unit, has a gap that is 0.07 eV narrower.", "In r²SCAN+rVV10, a gap as narrow as this crystal's is often half the real one, or less."]}, "run_times": {"this_property": ["r²SCAN+rVV10 single point with electric field gradients (20 atoms, 72 k-points, spin-polarised): 80 s on 16 vCPUs (Intel Xeon)."]}}